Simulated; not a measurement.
{"formula": "LaLuS3", "space_group": "Cmcm", "property": "electric field gradients and quadrupole couplings", "method": {"name": "r²SCAN", "program": "dft", "known_error": "In our tests on 74 crystals, 83 quadrupole couplings of various elements lay typically 10% from the measured ones, and within 25% four times in five, though small ones can be far off."}, "notes": ["The gradients are for atoms at rest. Vzz is the tensor's principal value of largest size. A coupling is the size of eQVzz/h, for the isotope's tabulated quadrupole moment Q (Stone, IAEA, INDC(NDS)-0833, 2021). A site's number counts its element's sites in the structure's order.", "Spin–orbit coupling is left out, which can move the gradients at and beside Lu. In our tests it moved some heavy elements' by next to nothing, and Bi's in Bi₂Se₃ by over half."], "values": {"sites": {"La": {"Vzz_1e21_V_per_m2": -5.85, "asymmetry": 0.6, "Vzz_axis": "along a", "isotope": "139La", "quadrupole_coupling_size_MHz": 29.1, "highest_NQR_line_MHz": 6.01}, "Lu": {"Vzz_1e21_V_per_m2": -8.57, "asymmetry": 0.51, "isotope": "175Lu", "quadrupole_coupling_size_MHz": 723, "highest_NQR_line_MHz": 151}, "S1": {"Vzz_1e21_V_per_m2": 1.9, "asymmetry": 0.14, "isotope": "33S", "quadrupole_coupling_size_MHz": 3.19, "highest_NQR_line_MHz": 1.6}, "S2": {"Vzz_1e21_V_per_m2": -2.2, "asymmetry": 0.31, "isotope": "33S", "quadrupole_coupling_size_MHz": 3.68, "highest_NQR_line_MHz": 1.87}}}, "structure": {"cell": {"a": 3.921, "b": 12.634, "c": 9.545}, "sites": [["La", "4c", 0, 0.254, 0.25], ["Lu", "4a", 0, 0, 0], ["S", "4c", 0, 0.917, 0.25], ["S", "8f", 0, 0.3602, 0.5612]], "relaxed_in": "r²SCAN", "starting_structure": "a calculated one from the Open Quantum Materials Database"}, "ground_state": {"method": "r²SCAN", "program": "dft", "energy_above_hull_meV_per_atom": 0, "magnetic_order": "none"}, "notes_on_the_results": {"notes": ["The remaining notes are on the crystal's structure and ground state.", "At its size, the gap in r²SCAN is typically 20 to 40% too narrow, by our tests, and can be under half the real one."]}, "run_times": {"this_property": ["r²SCAN single point with electric field gradients (10 atoms, 160 k-points): 34 s on 4 vCPUs (Intel Xeon)."]}}